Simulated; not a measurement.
{"formula": "RbAlAs2O7", "space_group": "P-1", "property": "Seebeck coefficient against doping and temperature", "of": {"carriers": "electrons"}, "method": {"name": "Boltzmann equation at a constant relaxation time, on r²SCAN's bands with spin–orbit coupling", "program": "The DFT code and BoltzTraP2 26.3.1", "known_error": "In our only tests with gaps over 1 eV in r²SCAN, on three oxides and TiCoSb, whose gaps reach 2.2 eV, it fell short of all 14 measured coefficients, typically by a third."}, "notes": ["BoltzTraP2 interpolated the bands from 235 k-points that symmetry leaves distinct, and misses further points near the edges by about 1 meV.", "Each mass is that of one parabolic band with as many electrons and the same conductivity or Seebeck coefficient.", "The values without an axis are for grains of all orientations side by side. In so low a symmetry the axes are the conductivity's principal ones, which are found anew at each doping and temperature.", "While one sign of carrier conducts, the coefficient depends on how the relaxation time changes with energy, and not on its length. The second set of values has scattering in proportion to the density of states, which in doped crystals missed measurements by more, nearly always falling short, and sometimes had the wrong sign.", "The highest power factor is sought among the dopings of 10¹⁷ to 10²¹ per cm³ that give the coefficient the carriers' own sign, and leave the Fermi level within 0.5 eV of the gap.", "Doping only moves the Fermi level in the static crystal's bands, which is crude at 10²¹ per cm³. Phonon drag and polarons are left out, and whether the crystal can be so doped or so heated isn't calculated.", "The remaining notes are on the crystal's structure and ground state.", "The gap in r²SCAN is typically 20 to 30% too narrow, by our tests."], "caution": "Some of these results are doubtful; see the notes after them.", "structure": {"cell": {"a": 6.264, "b": 6.351, "c": 8.261, "alpha": 96.6, "beta": 103.98, "gamma": 102.7}, "sites": [["Rb", "1a", 0, 0, 0], ["Rb", "1b", 0, 0, 0.5], ["Al", "2i", 0.3762, 0.6859, 0.2288], ["As", "2i", 0.1766, 0.472, 0.8139], ["As", "2i", 0.4919, 0.2427, 0.3364], ["O", "2i", 0.0909, 0.677, 0.2712], ["O", "2i", 0.2258, 0.6457, 0.9922], ["O", "2i", 0.2238, 0.6381, 0.66], ["O", "2i", 0.3272, 0.3791, 0.2231], ["O", "2i", 0.3356, 0.2925, 0.8141], ["O", "2i", 0.4221, 0.9896, 0.2283], ["O", "2i", 0.4705, 0.2538, 0.5333]], "relaxed_in": "r²SCAN", "starting_structure": "a measured one from the Crystallography Open Database"}, "values": {"net_doping_per_cm3": [1e+18, 1e+19, 1e+20, 1e+21], "seebeck_coefficient_microvolt_per_K": {"300 K": [-403, -212, -68, null], "600 K": [-494, -298, -125, null], "900 K": [-548, -351, -168, null]}, "seebeck_coefficient_with_scattering_by_density_of_states_microvolt_per_K": {"300 K": [-352, -168, -42, null], "600 K": [-442, -249, -84, null], "900 K": [-494, -298, -119, null]}, "seebeck_coefficient_by_axis_microvolt_per_K": {"best conducting": {"300 K": [-403, -212, -69, null], "600 K": [-494, -299, -125, null], "900 K": [-549, -352, -168, null]}, "second": {"300 K": [-403, -212, -68, null], "600 K": [-494, -298, -125, null], "900 K": [-548, -351, -168, null]}, "third": {"300 K": [-402, -212, -68, null], "600 K": [-493, -298, -124, null], "900 K": [-547, -350, -166, null]}}, "conductivity_over_relaxation_time_1e18_per_ohm_m_s": {"300 K": [0.056, 0.55, 5.2, null], "600 K": [0.053, 0.53, 5.1, null], "900 K": [0.051, 0.51, 4.9, null]}, "conductivity_over_relaxation_time_by_axis_1e18_per_ohm_m_s": {"best conducting": {"300 K": [0.06, 0.6, 5.7, null], "600 K": [0.058, 0.58, 5.5, null], "900 K": [0.056, 0.56, 5.3, null]}, "second": {"300 K": [0.057, 0.57, 5.4, null], "600 K": [0.055, 0.55, 5.2, null], "900 K": [0.053, 0.52, 5.0, null]}, "third": {"300 K": [0.049, 0.49, 4.6, null], "600 K": [0.047, 0.47, 4.4, null], "900 K": [0.045, 0.44, 4.3, null]}}, "fermi_level_above_the_conduction_band_bottom_eV": {"300 K": [-0.06, 0.01, 0.15, null], "600 K": [-0.17, -0.04, 0.13, null], "900 K": [-0.3, -0.12, 0.11, null]}, "conductivity_mass_in_electron_masses": {"300 K": [0.51, 0.51, 0.54, null], "600 K": [0.53, 0.53, 0.56, null], "900 K": [0.55, 0.56, 0.58, null]}, "seebeck_mass_in_electron_masses": {"300 K": [0.49, 0.5, 0.51, null], "600 K": [0.5, 0.5, 0.51, null], "900 K": [0.51, 0.51, 0.52, null]}, "highest_power_factor_over_relaxation_time_1e10_W_per_m_K2_s": {"300 K": 2.9, "600 K": 7.9, "900 K": 14}, "doping_at_that_power_factor_per_cm3": {"300 K": 3e+19, "600 K": 8e+19, "900 K": 2e+20}, "seebeck_coefficient_at_that_power_factor_microvolt_per_K": {"300 K": -130, "600 K": -137, "900 K": -139}, "gap_of_these_bands_eV": 4.2}, "ground_state": {"method": "r²SCAN", "program": "dft", "energy_above_hull_meV_per_atom": 0, "magnetic_order": "none"}, "notes_on_the_results": {"notes": ["The bands have a gap of 4.20 eV, against a gap of 4.20 eV without spin–orbit coupling.", "Within 0.3 eV of their bottom, the conduction bands have minima at Γ (one valley).", "A null Seebeck coefficient at one doping is where the Fermi level would lie over 0.5 eV beyond the gap, which wasn't calculated."]}, "run_times": {"this_property": ["r²SCAN+SOC single point with band energies, 3 runs (22 atoms, 40 k-points): from 40 s (bands at 62 k-points) to 84 s (bands at 133 k-points) on 16 vCPUs (AMD EPYC), summing to 2.9 min.", "BoltzTraP2, band interpolation and Boltzmann transport (22 atoms, 15 bands, 235 irreducible k-points): 6 s on 4 vCPUs (Intel Xeon).", "BoltzTraP2, band interpolation and search for valleys (22 atoms, 15 bands, 235 irreducible k-points): 3 s on 4 vCPUs (Intel Xeon).", "Together these used 46 vCPU-minutes."]}}